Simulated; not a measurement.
{"formula": "Cu2MgO3", "space_group": "Pmmn", "property": "band gap", "method": {"name": "HSE06, without phonons or spin–orbit coupling", "program": "dft", "known_error": "In our tests on nine magnetic oxides of copper, HSE06's gap was always wider than the measured one, by 1.4 eV on average."}, "notes": ["Whether the gap is direct is judged in the zone of the magnetic cell, which is twice as large as the crystal's primitive cell and folds its bands.", "Excitations within a partly filled d shell can absorb light far below this gap.", "The remaining notes are on the crystal's structure and ground state.", "r²SCAN can choose the wrong magnetic order, or give one to a crystal that really has none."], "values": {"band_gap_eV": 3.58, "gap_type": "indirect", "least_direct_gap_eV": 3.66, "sizes_of_the_largest_moments_within_atomic_spheres_μB": {"Cu": 0.7, "O": 0.12}}, "measured": ["Measured: band gap 1.0 eV.", "Measured: ordered moment 0.32 μB (for Cu, very low temperature).", "Measured: ordered moment 0.32 μB (for Cu)."], "structure": {"origin_choice": 2, "cell": {"a": 4.001, "b": 9.381, "c": 3.184}, "sites": [["Cu", "4e", 0.25, 0.5867, 0.1652], ["Mg", "2a", 0.25, 0.25, 0.3809], ["O", "2b", 0.25, 0.75, 0.5238], ["O", "4e", 0.25, 0.0969, 0.8892]], "relaxed_in": "r²SCAN", "starting_structure": "a measured one from the Crystallography Open Database"}, "ground_state": {"method": "r²SCAN", "program": "dft", "energy_above_hull_meV_per_atom": 35, "band_gap_eV": 1.33, "magnetic_order": "antiferromagnetic"}, "run_times": {"this_property": ["HSE06 single point with band energies (24 atoms, 36 k-points, bands at 7 k-points, spin-polarised): 2.0 h on 16 vCPUs (Intel Xeon)."]}}